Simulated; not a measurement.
{"formula": "NiRh7", "space_group": "Fm-3m", "property": "plasma frequency and Fermi velocity", "method": {"name": "r²SCAN", "program": "The DFT code and BoltzTraP2 26.3.1", "known_error": "In our tests on 28 metals, its plasma frequencies missed the measured ones by 13% in the median and were mostly too high, most of all in the magnets Fe and FeSn, at 1.7 and 2.6 times the measured."}, "notes": ["BoltzTraP2 interpolated the bands from 1059 irreducible k-points. The sums over the Fermi surface are at 300 K, without spin–orbit coupling. The plasma frequency is Drude's, unscreened. All electrons are taken to have one mean free path λ, which isn't calculated. Correlations that make electrons heavier are left out.", "These are the figures of the magnetic order that is given, and can change much with that order.", "The remaining notes are on the crystal's structure and ground state.", "r²SCAN can give a metal moments that are too large, or that the real one lacks, and can choose the wrong order."], "structure": {"cell": {"a": 7.553}, "sites": [["Ni", "4a", 0, 0, 0], ["Rh", "4b", 0.5, 0.5, 0.5], ["Rh", "24d", 0, 0.25, 0.25]], "relaxed_in": "r²SCAN", "starting_structure": "a calculated one from the Alexandria database"}, "values": {"plasma_frequency_eV": 8.16, "rms_fermi_velocity_1e5_m_per_s": 5.64, "resistivity_times_mean_free_path_1e-16_ohm_m2": 4.35, "spin_polarisation_of_current_percent": -7}, "ground_state": {"method": "r²SCAN", "program": "dft", "energy_above_hull_meV_per_atom": 18, "magnetic_order": "ferromagnetic"}, "notes_on_the_results": {"notes": ["The mean plasma frequency is 5.55 eV for the majority spin and 5.98 eV for the minority spin, which add in squares. In these sums the two spins have 0.49 and 0.59 states per eV and atom, with root-mean-square velocities of 5.68 and 5.62 × 10⁵ m/s. With one relaxation time, the current's spin polarisation is 7%, in favour of the minority spin."]}, "run_times": {"this_property": ["r²SCAN single point with band energies, 2 runs (8 atoms, 9×9×9 k-mesh, spin-polarised): 19 s (bands at 35 k-points) and 24 s (bands at 72 k-points) on 4 vCPUs (AMD EPYC).", "r²SCAN single point with band energies, 9 runs (8 atoms, 9×9×9 k-mesh, spin-polarised): from 12 s (bands at 165 k-points) to 22 s (bands at 320 k-points) on 16 vCPUs (AMD EPYC), summing to 2.5 min.", "BoltzTraP2, band interpolation and Boltzmann transport, 5 runs (8 atoms, 33 bands): from 20 s (35 irreducible k-points) to 51 s (1,059 irreducible k-points) on 4 vCPUs (AMD EPYC), summing to 2.5 min.", "Together these used 53 vCPU-minutes."]}}